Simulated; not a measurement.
{"formula": "K2Na2ZnAs2", "space_group": "R-3m", "property": "Bader charges", "method": {"name": "r²SCAN+rVV10, with Bader's analysis of the density", "program": "our DFT code", "known_error": "In our tests on over 100 crystals, our DFT code's and VASP's mean charges of an element differed by 0.01 e in the median, and by about 0.3 e at most, in perchlorates, where our DFT code's match a calculation with all the electrons."}, "notes": ["A Bader charge is not an oxidation state: in a salt it's usually smaller, and in an alloy it also counts how the atoms share the space.", "Our own script averages the atoms' charges, and gives any maximum of the density on a bond between two like atoms of a non-metal or metalloid to those atoms."], "caution": "The crystal's structure or ground state is in some doubt; see the notes after the results.", "structure": {"cell": {"a": 5.276, "c": 27.284}, "sites": [["K", "6c", 0, 0, 0.207], ["Na", "6c", 0, 0, 0.3871], ["Zn", "3a", 0, 0, 0], ["As", "6c", 0, 0, 0.0832]], "relaxed_in": "r²SCAN+rVV10", "starting_structure": "a calculated one from the Open Quantum Materials Database"}, "values": {"mean_charges_e": {"K": 0.74, "Na": 0.81, "Zn": 0.02, "As": -1.56}, "mean_basin_volumes_Å3": {"K": 24.4, "Na": 12.8, "Zn": 33.8, "As": 54.3}}, "ground_state": {"method": "r²SCAN+rVV10", "program": "our DFT code", "energy_above_hull_meV_per_atom": 42, "magnetic_order": "none"}, "notes_on_the_results": {"notes": ["The remaining notes are on the crystal's structure and ground state.", "At its size, the gap in r²SCAN+rVV10 is typically 20 to 40% too narrow, by our tests, and can be under half the real one."]}, "run_times": {"this_property": ["Our DFT code, r²SCAN+rVV10 single point with Bader charges (7 atoms, 196 k-points): 9 s on 4 vCPUs (AMD EPYC)."]}}